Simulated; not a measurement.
{"formula": "Rb2PtBr4", "space_group": "I4/mmm", "property": "Bader charges", "method": {"name": "r²SCAN+rVV10, with Bader's analysis of the density", "program": "our DFT code", "known_error": "In our tests on over 100 crystals, our DFT code's and VASP's mean charges of an element differed by 0.01 e in the median, and by about 0.3 e at most, in perchlorates, where our DFT code's match a calculation with all the electrons."}, "notes": ["A Bader charge is not an oxidation state: in a salt it's usually smaller, and in an alloy it also counts how the atoms share the space.", "Our own script averages the atoms' charges, and gives any maximum of the density on a bond between two like atoms of a non-metal or metalloid to those atoms.", "The values leave out spin–orbit coupling.", "The remaining notes are on the crystal's structure and ground state.", "In our tests on compounds of Rh, Ir, Pd, Pt or Au with oxygen or a halogen, the gap in r²SCAN+rVV10 was typically 30 to 50% narrower than HSE06's, which may itself be too wide.", "With spin–orbit coupling a gap in r²SCAN+rVV10 is usually too narrow, so it needn't be nearer the real one than the gap without."], "structure": {"cell": {"a": 7.441, "c": 9.056}, "sites": [["Rb", "4d", 0, 0.5, 0.25], ["Pt", "2a", 0, 0, 0], ["Br", "8h", 0.233, 0.233, 0]], "relaxed_in": "r²SCAN+rVV10", "starting_structure": "a calculated one from the Alexandria database"}, "values": {"mean_charges_e": {"Rb": 0.85, "Pt": 0.3, "Br": -0.5}, "mean_basin_volumes_Å3": {"Rb": 28.0, "Pt": 27.9, "Br": 37.6}}, "ground_state": {"method": "r²SCAN+rVV10", "program": "our DFT code", "energy_above_hull_meV_per_atom": 48, "magnetic_order": "none"}, "notes_on_the_results": {"notes": ["The basins leave out 6% of the cell, where the density is under 0.001 electrons per bohr³."]}, "run_times": {"this_property": ["Our DFT code, r²SCAN+rVV10 single point with Bader charges (7 atoms, 144 k-points): 18 s on 4 vCPUs (Intel Xeon)."]}}